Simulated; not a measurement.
{"formula": "UNF", "space_group": "P4/nmm", "property": "magnetic ground state among collinear orders", "method": {"name": "r²SCAN", "program": "dft", "known_error": "On compounds of Ce, Yb and the actinides in our tests, it told rightly whether a magnet has a net moment or is an antiferromagnet in 29 of 41, and gave moments to 30 of 43 that have no magnetic order. Its competing phases and elements may have used any of our builds. Put on one zero, their energies agreed within 0.13 meV per atom in nine of ten, but about one magnetic run in fifty ended in another state."}, "notes": ["The moments are spins alone, and a site's is that within a sphere whose radius is about 0.4 of its atom's shortest bond.", "The values with spin–orbit coupling rest on a further run, with no atom moved and the spins started along c. All the others leave it out. A small change in an actinide's spin doesn't show that the coupling matters little.", "A partly filled 5f shell has several states in r²SCAN, and a calculation can end in one that is up to 0.1 eV per atom above the lowest, with another gap and another ranking of the magnetic orders. In our tests against measurement, r²SCAN bound U₂N₃ too strongly, by 0.12 to 0.15 eV per atom, though it had UN's formation energy right.", "The moments on uranium are the spins alone, without the orbital moment, which opposes the spin and is usually as large or larger. The real moments on uranium, and their order, may be quite different, or they may vanish.", "r²SCAN puts the filled 5f levels of uranium too high and the empty ones too low, so the real gap may be much wider than r²SCAN's, as it was by 1.5 to 2 eV in our tests of three dioxides.", "The ground state's two gaps alone don't show whether spin–orbit coupling has inverted the bands.", "With spin–orbit coupling a gap in r²SCAN is usually too narrow, unless the bands are inverted, so it needn't be nearer the real one than the gap without."], "caution": "Some of these results are doubtful; see the notes after them.", "structure": {"origin_choice": 2, "cell": {"a": 3.922, "c": 5.737}, "sites": [["U", "2c", 0.25, 0.25, 0.2014], ["N", "2a", 0.75, 0.25, 0], ["F", "2b", 0.75, 0.25, 0.5]], "relaxed_in": "r²SCAN", "starting_structure": "a guess, made by putting other elements into another crystal's structure, and relaxing or resizing it with learned potentials"}, "values": {"magnetic_order": "antiferromagnetic", "kind_of_order_is_decided_in_this_method": true, "net_moment_μB_per_formula_unit": 0.0, "site_moments_μB": {"U": [1.65, -1.65], "N": [0.1, -0.1]}, "with_spin_orbit": {"sizes_of_spin_moments_μB": {"U": 1.53}}, "without_it_on_the_same_k_points": {"sizes_of_spin_moments_μB": {"U": 1.65}}, "list_of_orders": [{"order": "the ground state's order (spins opposed in none of the U–U pairs at 3.61 Å, all at 4.41 Å and all at 5.74 Å)", "energy_meV_per_magnetic_atom": -1.8}, {"order": "parallel spins", "energy_meV_per_magnetic_atom": 0}, {"order": "spins opposed in 1/4 of the U–U pairs at 3.61 Å, 1/4 at 4.41 Å and half at 5.74 Å", "energy_meV_per_magnetic_atom": 6.5}, {"order": "spins opposed in all of the U–U pairs at 3.61 Å, none at 4.41 Å and all at 5.74 Å", "energy_meV_per_magnetic_atom": 11.0}]}, "ground_state": {"method": "r²SCAN", "program": "dft", "energy_above_hull_meV_per_atom": 0}, "notes_on_the_results": {"notes": ["By their coarse meshes of k-points, the list's energies can be several meV off.", "Spins are parallel out to 3.92 Å, and opposed in all of the U–U pairs at 4.41 Å and in none at 5.55 Å. The spins form (001) layers 2.3 to 3.4 Å apart, two up and two down.", "This is the lowest state found from ten collinear starts. The list's distances and energies, per U, are from rougher runs with fewer k-points, on the structure relaxed from parallel spins. With the full k-points, and relaxed only where that promised a gain, this state lies 1.8 meV per U below parallel spins. Relaxing this order promised next to no gain, so its structure is the one to which the parallel start relaxed. The list leaves out further states, from +11.1 up."]}}